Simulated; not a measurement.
{"property": "binding of a point defect to a dislocation", "host": "SiC", "host_structure": "4H", "dislocation": "Frank partial of vacancy type", "burgers_vector": "1/4[0001], 2.52 Å long", "line": "⟨11-20⟩", "fault_plane": "(0001)", "core": "Si core", "form": "a bonding that a classical potential proposed, split or spread over 6 Å", "defect": "interstitial Na", "series": ["Interstitials at the Frank partial of vacancy type (Si core) in 4H-SiC, by defect", "Interstitial Na at the dislocations of 4H-SiC, by dislocation"], "definition": "The defect's energy in the perfect crystal less that at its best place found at the core, each over the same cell without it, so that a positive value means attraction. The defect is defined by the atoms added and removed, and may take any shape. The main value has the Fermi level at the middle of each method's own gap, and on each side the charge that HSE06 makes stable there, among those found. The cores' own bands keep their filling.", "cell": "A periodic cell of 720 atoms, 12.3 Å long along the line, has two straight dislocations of opposite sign, joined by a ribbon of Frank stacking fault. Each lies 16 Å from the nearest other, and the cell was strained to cancel its mean stress, except along the line. The two cores are chemically unlike. One dislocation takes the defect.", "method": "Plane-wave PAW DFT in our DFT code, at 0 K, with no vibrations or spin–orbit coupling. Every run has a cutoff of 330 eV (the middle of its fade, and below the program's default for many elements) and Gaussian smearing of 0.01 eV. r²SCAN relaxed the structures, at its own lattice. The values in HSE06 and a dielectric-dependent r²SCAN hybrid (15.1% exact exchange, which is 1/ε∞ in r²SCAN) are single points on those. Each supercell's energy follows our DFT code's search for lower electronic states, magnetic ones included. The reference is a perfect supercell of 768 atoms with the same length along the line. Forces are under 0.02 eV/Å, at the k-point (¼, ¼, ¼). Charged cells have Kumagai and Oba's correction, with r²SCAN's static permittivity (a mean of 10.0), and the two cells are aligned by the potential at the atoms farthest from the cores. A charge counts only where our own test finds its carriers bound to the defect, and not spread through the cell or along a core. A carrier that only a hybrid's own relaxation would trap is missed.", "search": "At the core the learned potential PET-MAD made 96 relaxations, from unlike hollows and other places and from random leaps. At each charge of the main search another learned potential relaxed 76 starts. In 288 more in all, the interstitial had changed places with a near atom. DFT relaxed 17 structures: the lowest of those, and at other charges its own lowest and some with a bond opened. The perfect crystal was searched likewise, with 2 in DFT.", "known_errors": "This kind of calculation missed its small check against measurements. In Si, r²SCAN binds neutral O 44% and neutral B 90% more strongly than measured, and neutral Au 53% more weakly, though measurements average over sites. A weaker check of sites, mostly against images of nitride alloys, passed with 9 of 10: in eight cases in GaN, AlN and diamond (four from one experiment) r²SCAN puts the solute on the observed side of the core, as its size alone would, and in GaN it picks the dislocation that gathers more Al, but not the one that gathers more Mg. Binding energies in other hosts, and the charge levels, are unchecked. In 15 repeats, a cell with 1.8 times the atoms changed r²SCAN's binding by 0.025 eV (3%) on average, and by up to 0.08 eV (20%) for a charged dopant in GaAs. In 5, a longer line changed it by 0.016 eV (1%) on average. In 29 random cases, two searches from different seeds, one twice as wide and neither with exchanges of atoms, gave main values within 0.05 eV in 25. For a vacancy and an interstitial in SiC they differed by 0.6 and 0.7 eV (19 and 66%). In 6 cases the energy at some charge differed by over 0.1 eV, so the other charges and the levels are less sure. On 67 bindings in 14 semiconductors, r²SCAN in VASP differed by 0.024 eV (2%) on average, and at most by 0.18 eV (43%), for Cu in InP. That leaves out five in which VASP ended in another spin state, and those in which it gave no value. In 58 tests of r²SCAN, PBEsol and RPBE on small cells, these settings gave forces within 0.5% of those at 600 eV with the default cores.", "charge": {"at_the_core": 1, "in_the_perfect_crystal": 1}, "binding_energy_eV": {"r²SCAN": 3.73, "HSE06": 3.69, "dielectric-dependent r²SCAN hybrid": 3.73}, "agreement": "All find attraction. They span 0.04 eV, or 1% of their mean size.", "by_charge": {"+3": {"r²SCAN at the core": "3 C + 7 Si at 2.29–2.85 Å, 0.0 μB", "r²SCAN in the perfect crystal": "not calculated"}, "+2": {"r²SCAN at the core": "3 C + 7 Si at 2.29–2.83 Å, 1.0 μB", "r²SCAN in the perfect crystal": "not calculated"}, "+1": {"r²SCAN at the core": "4 C + 7 Si at 2.23–2.64 Å, 0.0 μB", "r²SCAN in the perfect crystal": "6 C + 6 Si at 2.09–2.48 Å, 0.0 μB", "binding_eV": {"r²SCAN": 3.73, "HSE06": 3.69}}, "0": {"r²SCAN at the core": "3 C + 8 Si at 2.30–2.82 Å, 1.0 μB", "r²SCAN in the perfect crystal": "leaves electrons in a band"}, "−1": {"r²SCAN at the core": "4 C + 5 Si at 2.27–2.80 Å, 0.0 μB, but not stable while the clean core is neutral, so the core itself may hold these carriers", "r²SCAN in the perfect crystal": "not calculated"}, "−3": {"r²SCAN at the core": "leaves electrons in a band", "r²SCAN in the perfect crystal": "not calculated"}}, "charge_levels": {"about": "Transitions between the charges that count, in eV above the perfect crystal's valence edge, so with no shallow, hydrogen-like ones. HSE06 has only the charges that r²SCAN makes stable in or near its gap, at the core or in the crystal. The core's are given only within the window in which the clean core stays neutral, as judged by the clean array's bands and by opening a bond to trap two carriers.", "r²SCAN": {"crystal's_gap": 2.61, "in_the_perfect_crystal": "none found", "window": [0.57, 1.74], "at_the_core": {"+2/+1": 0.7, "+1/0": 1.33}, "binding_eV_with_the_Fermi_level_at_the_window's_ends": [3.86, 4.14]}, "HSE06": {"crystal's_gap": 3.14, "in_the_perfect_crystal": "none found", "window": [0.59, 2.27], "at_the_core": {"+3/+2": 0.81, "+2/+1": 1.0, "+1/0": 1.79}, "binding_eV_with_the_Fermi_level_at_the_window's_ends": [4.32, 4.17]}}, "structures_in_r²SCAN": {"about": "Of the main states. Atoms are given in Å from the guest, with z along the line, and at the core y normal to (0001). The crystal's nearest neighbours are 1.89 Å apart. An interstitial's clean site is the six nearest atoms of the clean cell. A Löwdin charge depends on its basis, and suits only a comparison of the two places.", "clean_core": {"period_ang": 3.08, "in_6.16_ang_of_line": {"rings_of_3_4_5_or_7_atoms": {"5": 6, "7": 10}, "atoms_without_their_four_usual_neighbours": {"Si bonded to 3 C and 1 Si": 8}}, "shortest_and_longest_bonds_ang": {"Si–C": [1.82, 2.07], "Si–Si": [2.26, 2.51]}, "least_and_greatest_bond_angle_deg": [85, 136]}, "at_the_core": {"ang_from_the_core's_middle": 1.1, "side": "away from the extra half-plane (stretched)", "clean_site's_Voronoi_volume_percent_over_the_crystal's": 11.3, "electron's_potential_energy_at_the_clean_site_over_the_far_atoms'_eV": -0.13, "nearest_atoms": "4 C + 7 Si at 2.23–2.64 Å", "host_atoms_that_moved_over_0.3_bonds": 0, "Lowdin_charge_e": 0.79, "moment_added_to_the_cell_muB": 0.0, "charge_correction_eV": 0.08, "atoms": ["Na 0.00 0.00 0.00", "C 2.06 0.85 0.02", "C -0.80 1.54 1.43", "C 0.43 -2.29 0.09", "C -0.80 1.51 -1.68", "Si -1.91 -0.06 -1.55", "Si -1.90 -0.04 1.66", "Si -0.60 -1.99 -1.49", "Si 2.19 -1.36 0.07", "Si 1.19 1.67 1.58", "Si 1.19 1.67 -1.60", "Si -0.59 -1.96 1.67", "Si -1.60 2.35 -0.19", "C -2.90 -0.37 0.08"]}, "in_the_perfect_crystal": {"nearest_atoms": "6 C + 6 Si at 2.09–2.48 Å", "host_atoms_that_moved_over_0.3_bonds": 0, "Lowdin_charge_e": 0.82, "moment_added_to_the_cell_muB": 0.0, "charge_correction_eV": 0.08, "atoms": ["Na 0.00 0.00 0.00", "C 1.84 0.99 0.00", "C -0.92 0.99 -1.59", "C -0.92 0.99 1.59", "Si -0.98 -1.01 -1.68", "Si -0.98 -1.01 1.68", "Si 1.95 -1.01 0.00", "C 0.89 -1.56 -1.54", "C 0.89 -1.56 1.54", "C -1.79 -1.56 0.00", "Si 0.92 1.65 1.60", "Si 0.92 1.65 -1.60", "Si -1.85 1.65 0.00"]}}, "run_times": ["r²SCAN relaxation of the host alone in the dipole's cell, with a search for lower electronic states, in our DFT code (720 atoms): 504 s on 16 vCPUs (AMD EPYC).", "a search of a defect's sites and shapes, with the learned potential PET-MAD, 2 runs (720 to 768 atoms): 455 to 605 s each on 16 vCPUs (AMD EPYC).", "r²SCAN relaxation of the defect in the dipole's cell, with a search for lower electronic states, in our DFT code, 17 runs (721 atoms): 25 to 184 s each on one H100.", "relaxations with a learned potential, and not DFT, 16 runs (721 to 769 atoms): 11 to 32 s each on one shared H100.", "r²SCAN relaxation of the host after the guest has left, in the dipole's cell, with a search for lower electronic states, in our DFT code, 4 runs (720 atoms): 34 to 40 s each on one H100.", "HSE06 single point of the defect in the dipole's cell, with a search for lower electronic states, in our DFT code, 5 runs (721 atoms): 43 to 47 s each on one H100.", "HSE06 single point of the host alone in the dipole's cell, with a search for lower electronic states, in our DFT code (720 atoms): 39 s on one H200.", "r²SCAN relaxation of carriers that the clean core traps, in the dipole's cell, with a search for lower electronic states, in our DFT code, 2 runs (720 atoms): 547 to 781 s each on 16 vCPUs (AMD EPYC).", "HSE06 single point of carriers that the clean core traps, in the dipole's cell, with a search for lower electronic states, in our DFT code (720 atoms): 39 s on one H200.", "dielectric-dependent r²SCAN hybrid single point of the defect in the dipole's cell, with a search for lower electronic states, in our DFT code (721 atoms): 59 s on one H100.", "dielectric-dependent r²SCAN hybrid single point of the host alone in the dipole's cell, with a search for lower electronic states, in our DFT code (720 atoms): 57 s on one H200.", "r²SCAN relaxation of the host alone in the perfect supercell, with a search for lower electronic states, in our DFT code (768 atoms): 617 s on 16 vCPUs (AMD EPYC).", "r²SCAN relaxation of the defect in the perfect supercell, with a search for lower electronic states, in our DFT code, 2 runs (769 atoms): 26 to 53 s each on one H100.", "HSE06 single point of the defect in the perfect supercell, with a search for lower electronic states, in our DFT code (769 atoms): 48 s on one H100.", "HSE06 single point of the host alone in the perfect supercell, with a search for lower electronic states, in our DFT code (768 atoms): 44 s on one H200.", "dielectric-dependent r²SCAN hybrid single point of the defect in the perfect supercell, with a search for lower electronic states, in our DFT code (769 atoms): 67 s on one H100.", "dielectric-dependent r²SCAN hybrid single point of the host alone in the perfect supercell, with a search for lower electronic states, in our DFT code (768 atoms): 69 s on one H200."]}